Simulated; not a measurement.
{"material": "amorphous ZrO₂ on Si₃Ge", "family": "amorphous insulators on silicon, germanium and other cubic channels", "design": {"channel": "Si3Ge", "host": "Zr", "guest": null, "share": 0.2, "nitrogen": 0}, "what": "one periodic stack of amorphous ZrO₂ and Si₃Ge(001), with two interfaces", "formula": "Zr38Ge24O92Si64", "method": "A stack is periodic, with two abrupt interfaces on Si₃Ge(001), and has no native oxide, interlayer, hydrogen or fixed charge. The insulator has just enough extra anions to take the electrons of the faces' cut bonds. The channel is an unstrained, ordered cell of eight atoms, and not a random alloy. The insulator was melted and quenched between the faces by the learned potential PET-MAD, with every mass set to 25 u, under restraints that keep the channel whole, its back bonds free of anions, the anions apart and the film unpolarised. Then r²SCAN relaxed it for up to about eight steps at one k-point, with the channel's inner planes held, and lined up the two sides by the potentials at their atoms. The insulator's edges are medians over 6 cells of the glass alone, which PET-MAD quenched and r²SCAN relaxed. They are from PBE0 with 1/ε∞ of exact exchange, in one snapshot of PET-MAD's zero-point and 300 K vibrations. The channel's edges are HSE06's at r²SCAN's lattice, with the valence edge raised as spin–orbit coupling raises r²SCAN's. The code is our DFT code, but for the channel's lattice and spin–orbit shift and the glass's ε∞, which are VASP's.", "check_against_measurements": {"summary": "This method failed its check, against internal photoemission from one group on 12 channels and photoemission from seven groups on silicon. Between channels, a change in the insulator's conduction edge over the channel's valence edge was 0.68 eV off (root mean square), where 0.5 was allowed and predicting no change gives 0.70. A change of insulator was 0.69 eV off for electrons, against 0.64, and 0.87 for holes, against 0.92. Without silica, both were about twice as far off as predicting no change. Against internal photoemission, the conduction edges of insulators other than silica lay 0.5 eV too low on silicon, on average, and 0.5 eV too high on germanium. Barriers for holes were 0.7 eV too high on average, and Al₂O₃'s and HfO₂'s on silicon 0.9 to 2.3 eV too high. Nine of the alloy channels weren't compared, SiGe among them. The channel's gap, which the barrier for electrons subtracts, is unchecked, as are the density, the permittivity and the bonds.", "properties": {}}, "caveats": ["The potential feels no long-range field, and it sets where the ions near the interface end up, and so the interface's dipole. Melting eight pairs again in r²SCAN moved their mean barriers by up to 0.7 eV, and the standard errors leave that out.", "A stack has a gap if r²SCAN gives it over 0.3 eV at its one k-point. The others are averaged in, and the mean is unsound if they are the majority.", "By our own rule, a cell is partly crystallised if its cations' strongest Bragg peak is over half a perfect crystal's. Glassy ones have 0.15 to 0.4 of it, and some lie between.", "The hybrid's gaps of these glasses can miss those of real films by about 2 eV either way. Silica's is 9.9 eV against a measured 8.9 (Afanas'ev and Stesmans, 2000)."], "against_photoemission": "This very pair wasn't compared. In the check's ZrO₂ on Si, the insulator's conduction edge over the channel's valence edge is 0.57 eV below the median of 3 series of measurements (whose values span 1.0 eV), and the barrier for holes is 0.30 eV above the median of 3 series of measurements (whose values span 0.6 eV). This design may miss by another amount.", "this_stack": {"electron_barrier_ev": null, "hole_barrier_ev": null, "r2scan_gap_at_one_k_point_ev": 1.242}, "mean_of_all_stacks": {"electron_barrier_ev": null, "hole_barrier_ev": null, "percent_with_a_gap": 100.0}, "partly_crystallised": false, "strongest_bragg_peak_of_the_cations": 0.448, "mean_atom_of_the_channel_faces": {"bonds_to_insulator_anions": 2.125, "bonds_to_insulator_cations": 0.0, "bonds_along_the_face": 0.0, "share_with_under_four_bonds": 0.0}, "largest_force_left_ev_angstrom": 0.91, "quench_ps": 13.8, "structure_from_learned_potential": {"lattice_angstrom": [[10.99, 0.0, 0.0], [0.0, 10.99, 0.0], [0.0, 0.0, 30.157]], "sites_fractional": [["Si", 0.9747, 0.9763, 0.4557], ["Si", 0.267, 0.2669, 0.4557], ["Si", 0.9765, 0.4802, 0.4486], ["Si", 0.2849, 0.772, 0.4619], ["Si", 0.4846, 0.9862, 0.46], ["Si", 0.7881, 0.2645, 0.4566], ["Si", 0.47, 0.4712, 0.4631], ["Si", 0.7621, 0.7627, 0.4604], ["Ge", 0.126, 0.3709, 0.4089], ["Si", 0.3792, 0.1255, 0.4126], ["Ge", 0.1268, 0.8652, 0.4155], ["Si", 0.3801, 0.6235, 0.4151], ["Ge", 0.6226, 0.3666, 0.4175], ["Si", 0.8812, 0.1231, 0.409], ["Ge", 0.6227, 0.8731, 0.4141], ["Si", 0.8685, 0.6291, 0.4103], ["Si", 0.0023, 0.2467, 0.3632], ["Ge", 0.2485, 0.0006, 0.3668], ["Si", 0.9998, 0.7479, 0.3656], ["Ge", 0.2524, 0.5047, 0.3654], ["Si", 0.5009, 0.2485, 0.3662], ["Ge", 0.7476, 0.9991, 0.3653], ["Si", 0.501, 0.7469, 0.3665], ["Ge", 0.7423, 0.4988, 0.3663], ["Si", 0.1236, 0.1264, 0.3189], ["Si", 0.3764, 0.3736, 0.3189], ["Si", 0.1236, 0.6264, 0.3189], ["Si", 0.3764, 0.8736, 0.3189], ["Si", 0.6236, 0.1264, 0.3189], ["Si", 0.8764, 0.3736, 0.3189], ["Si", 0.6236, 0.6264, 0.3189], ["Si", 0.8764, 0.8736, 0.3189], ["Si", 0.9986, 0.0014, 0.2743], ["Si", 0.2514, 0.2486, 0.2743], ["Si", 0.9986, 0.5014, 0.2743], ["Si", 0.2514, 0.7486, 0.2743], ["Si", 0.4986, 0.0014, 0.2743], ["Si", 0.7514, 0.2486, 0.2743], ["Si", 0.4986, 0.5014, 0.2743], ["Si", 0.7514, 0.7486, 0.2743], ["Ge", 0.1236, 0.3736, 0.2288], ["Si", 0.3764, 0.1264, 0.2288], ["Ge", 0.1236, 0.8736, 0.2288], ["Si", 0.3764, 0.6264, 0.2288], ["Ge", 0.6236, 0.3736, 0.2288], ["Si", 0.8764, 0.1264, 0.2288], ["Ge", 0.6236, 0.8736, 0.2288], ["Si", 0.8764, 0.6264, 0.2288], ["Si", 0.9986, 0.2486, 0.1822], ["Ge", 0.2514, 0.0014, 0.1822], ["Si", 0.9986, 0.7486, 0.1822], ["Ge", 0.2514, 0.5014, 0.1822], ["Si", 0.4986, 0.2486, 0.1822], ["Ge", 0.7514, 0.0014, 0.1822], ["Si", 0.4986, 0.7486, 0.1822], ["Ge", 0.7514, 0.5014, 0.1822], ["Si", 0.1236, 0.1264, 0.1367], ["Si", 0.3764, 0.3736, 0.1367], ["Si", 0.1236, 0.6264, 0.1367], ["Si", 0.3764, 0.8736, 0.1367], ["Si", 0.6236, 0.1264, 0.1367], ["Si", 0.8764, 0.3736, 0.1367], ["Si", 0.6236, 0.6264, 0.1367], ["Si", 0.8764, 0.8736, 0.1367], ["Si", 0.997, 0.0028, 0.0891], ["Si", 0.2447, 0.2573, 0.0941], ["Si", 1.0, 0.5006, 0.0904], ["Si", 0.2496, 0.7513, 0.0888], ["Si", 0.5013, 0.0001, 0.0903], ["Si", 0.7545, 0.2464, 0.0923], ["Si", 0.4908, 0.5115, 0.0932], ["Si", 0.7592, 0.7408, 0.0918], ["Ge", 0.1076, 0.3565, 0.0439], ["Si", 0.3778, 0.1436, 0.051], ["Ge", 0.1163, 0.87, 0.0411], ["Si", 0.3785, 0.6353, 0.0413], ["Ge", 0.6191, 0.3766, 0.0553], ["Si", 0.8814, 0.1367, 0.0419], ["Ge", 0.634, 0.8668, 0.0466], ["Si", 0.8968, 0.6388, 0.0431], ["Si", 0.9914, 0.2178, 0.9779], ["Ge", 0.228, 0.0433, 0.0076], ["Si", 0.016, 0.8124, 0.9709], ["Ge", 0.268, 0.4696, 0.0035], ["Si", 0.488, 0.2791, 0.0056], ["Ge", 0.7732, 0.9837, 0.9988], ["Si", 0.5333, 0.7359, 0.9957], ["Ge", 0.7452, 0.5034, 0.0096], ["O", 0.5391, 0.0659, 0.6016], ["O", 0.077, 0.444, 0.7516], ["Zr", 0.5117, 0.2488, 0.8378], ["Zr", 0.1682, 0.3442, 0.7986], ["O", 0.5475, 0.2436, 0.7061], ["O", 0.9824, 0.7513, 0.5601], ["Zr", 0.9093, 0.9103, 0.5486], ["O", 0.0242, 0.9587, 0.7597], ["O", 0.7478, 0.8491, 0.8967], ["O", 0.6192, 0.6118, 0.9838], ["O", 0.4008, 0.3833, 0.9827], ["O", 0.3473, 0.6786, 0.7032], ["Zr", 0.7176, 0.6614, 0.6716], ["Zr", 0.0335, 0.5153, 0.9189], ["O", 0.4954, 0.7916, 0.5667], ["O", 0.1988, 0.1871, 0.7694], ["O", 0.5243, 0.0224, 0.6825], ["O", 0.2516, 0.7206, 0.5121], ["Zr", 0.3997, 0.3821, 0.566], ["O", 0.276, 0.5211, 0.8164], ["Zr", 0.5967, 0.508, 0.9232], ["O", 0.6883, 0.6076, 0.8828], ["O", 0.1871, 0.7042, 0.5996], ["O", 0.5736, 0.2324, 0.9666], ["Zr", 0.5871, 0.9304, 0.9033], ["O", 0.5307, 0.8948, 0.7533], ["Zr", 0.0917, 0.4007, 0.6203], ["O", 0.5, 0.5202, 0.5136], ["O", 0.3117, 0.2135, 0.5852], ["O", 0.0508, 0.2401, 0.5899], ["Zr", 0.8222, 0.1919, 0.7979], ["O", 0.6879, 0.6124, 0.6096], ["Zr", 0.1791, 0.0637, 0.7225], ["Zr", 0.2918, 0.4674, 0.8835], ["O", 0.8024, 0.0041, 0.6677], ["O", 0.3389, 0.8939, 0.6397], ["O", 0.7629, 0.1934, 0.502], ["O", 0.8131, 0.2543, 0.7302], ["Zr", 0.1295, 0.6001, 0.542], ["O", 0.8805, 0.3784, 0.4672], ["O", 0.1138, 0.6827, 0.7682], ["Zr", 0.6573, 0.9502, 0.6324], ["O", 0.7376, 0.0219, 0.7708], ["O", 0.8939, 0.1621, 0.9382], ["O", 0.0709, 0.7763, 0.6835], ["O", 0.9733, 0.6867, 0.9428], ["Zr", 0.5767, 0.0871, 0.7449], ["Zr", 0.429, 0.1679, 0.6434], ["O", 0.6405, 0.2374, 0.7878], ["O", 0.7465, 0.4217, 0.9565], ["O", 0.0082, 0.3412, 0.9449], ["O", 0.4022, 0.9599, 0.8791], ["O", 0.3654, 0.732, 0.8012], ["O", 0.2197, 0.8954, 0.8357], ["O", 0.5422, 0.5242, 0.7077], ["O", 0.0028, 0.5309, 0.5896], ["O", 0.5931, 0.3539, 0.8861], ["Zr", 0.9874, 0.232, 0.8789], ["O", 0.2999, 0.9354, 0.7417], ["O", 0.2248, 0.4834, 0.6555], ["O", 0.4356, 0.5569, 0.9002], ["O", 0.3234, 0.0168, 0.9608], ["Zr", 0.9313, 0.8914, 0.7013], ["O", 0.3104, 0.4712, 0.7339], ["O", 0.1991, 0.2049, 0.4973], ["O", 0.0011, 0.0128, 0.5912], ["O", 0.8664, 0.8728, 0.4762], ["Zr", 0.1608, 0.59, 0.7148], ["Zr", 0.9203, 0.4037, 0.7179], ["O", 0.015, 0.022, 0.5054], ["O", 0.7046, 0.7056, 0.5055], ["O", 0.2816, 0.1422, 0.6776], ["Zr", 0.7065, 0.2133, 0.9217], ["O", 0.6888, 0.0328, 0.9507], ["O", 0.8934, 0.8931, 0.9745], ["O", 0.4546, 0.0978, 0.7957], ["O", 0.8964, 0.0645, 0.8408], ["O", 0.5181, 0.8091, 0.9496], ["O", 0.3416, 0.3096, 0.8463], ["O", 0.5456, 0.0449, 0.503], ["O", 0.117, 0.8681, 0.936], ["O", 0.363, 0.369, 0.4788], ["O", 0.7675, 0.4884, 0.6953], ["O", 0.213, 0.4917, 0.948], ["O", 0.1616, 0.6111, 0.8818], ["Zr", 0.3183, 0.8252, 0.5792], ["O", 0.2153, 0.4486, 0.5628], ["Zr", 0.1605, 0.1236, 0.5538], ["O", 0.0452, 0.5481, 0.4888], ["O", 0.2462, 0.9684, 0.5542], ["Zr", 0.5877, 0.6462, 0.5558], ["Zr", 0.4059, 0.9163, 0.8111], ["O", 0.5774, 0.8741, 0.8362], ["Zr", 0.924, 0.1423, 0.6326], ["O", 0.8103, 0.2702, 0.8635], ["Zr", 0.6919, 0.8321, 0.783], ["Zr", 0.8637, 0.7252, 0.8813], ["Zr", 0.2347, 0.9798, 0.9065], ["Zr", 0.011, 0.693, 0.6269], ["O", 0.5981, 0.1187, 0.8775], ["O", 0.8515, 0.7728, 0.6449], ["O", 0.7405, 0.9399, 0.5715], ["O", 0.6032, 0.6612, 0.7784], ["Zr", 0.6443, 0.3776, 0.7347], ["O", 0.4396, 0.5556, 0.5974], ["O", 0.1192, 0.0936, 0.8729], ["O", 0.7708, 0.1705, 0.6014], ["O", 0.0096, 0.8015, 0.8484], ["O", 0.7972, 0.4384, 0.7794], ["O", 0.8028, 0.7127, 0.8162], ["O", 0.5475, 0.2909, 0.5517], ["Zr", 0.0401, 0.9669, 0.825], ["Zr", 0.4257, 0.5736, 0.7698], ["O", 0.0073, 0.5456, 0.6757], ["O", 0.1154, 0.1331, 0.9744], ["Zr", 0.4043, 0.5141, 0.6618], ["O", 0.9844, 0.3038, 0.6663], ["O", 0.7904, 0.7847, 0.7265], ["Zr", 0.4149, 0.8539, 0.696], ["O", 0.5441, 0.4413, 0.7955], ["O", 0.91, 0.5413, 0.8739], ["O", 0.3827, 0.8808, 0.4725], ["O", 0.4435, 0.3502, 0.635], ["O", 0.0303, 0.0465, 0.6817], ["Zr", 0.6452, 0.1418, 0.5493], ["O", 0.586, 0.7928, 0.665], ["Zr", 0.1873, 0.705, 0.8254], ["O", 0.996, 0.2614, 0.8069], ["O", 0.1147, 0.3733, 0.8684], ["Zr", 0.7087, 0.5529, 0.8179]]}, "structure_after_r2scan": {"lattice_angstrom": [[10.99, 0.0, 0.0], [0.0, 10.99, 0.0], [0.0, 0.0, 30.157]], "sites_fractional": [["Si", 0.9693, 0.9699, 0.4542], ["Si", 0.2622, 0.2655, 0.4528], ["Si", 0.977, 0.4801, 0.4485], ["Si", 0.2811, 0.7751, 0.4611], ["Si", 0.4822, 0.9846, 0.4552], ["Si", 0.7894, 0.2642, 0.4568], ["Si", 0.4654, 0.4697, 0.4631], ["Si", 0.7581, 0.7562, 0.4597], ["Ge", 0.1234, 0.3722, 0.4074], ["Si", 0.3773, 0.1266, 0.4108], ["Ge", 0.1234, 0.8641, 0.4146], ["Si", 0.378, 0.6236, 0.4158], ["Ge", 0.6209, 0.3658, 0.4189], ["Si", 0.8789, 0.122, 0.409], ["Ge", 0.6216, 0.8684, 0.4127], ["Si", 0.868, 0.6268, 0.4103], ["Si", 0.0005, 0.2451, 0.3626], ["Ge", 0.2473, 1.0, 0.3659], ["Si", 0.9978, 0.7458, 0.3649], ["Ge", 0.2525, 0.5052, 0.3647], ["Si", 0.5013, 0.2491, 0.3656], ["Ge", 0.7471, 0.9979, 0.3646], ["Si", 0.4988, 0.7444, 0.3656], ["Ge", 0.7415, 0.4968, 0.3663], ["Si", 0.1236, 0.1264, 0.3189], ["Si", 0.3764, 0.3736, 0.3189], ["Si", 0.1236, 0.6264, 0.3189], ["Si", 0.3764, 0.8736, 0.3189], ["Si", 0.6236, 0.1264, 0.3189], ["Si", 0.8764, 0.3736, 0.3189], ["Si", 0.6236, 0.6264, 0.3189], ["Si", 0.8764, 0.8736, 0.3189], ["Si", 0.9986, 0.0014, 0.2743], ["Si", 0.2514, 0.2486, 0.2743], ["Si", 0.9986, 0.5014, 0.2743], ["Si", 0.2514, 0.7486, 0.2743], ["Si", 0.4986, 0.0014, 0.2743], ["Si", 0.7514, 0.2486, 0.2743], ["Si", 0.4986, 0.5014, 0.2743], ["Si", 0.7514, 0.7486, 0.2743], ["Ge", 0.1236, 0.3736, 0.2288], ["Si", 0.3764, 0.1264, 0.2288], ["Ge", 0.1236, 0.8736, 0.2288], ["Si", 0.3764, 0.6264, 0.2288], ["Ge", 0.6236, 0.3736, 0.2288], ["Si", 0.8764, 0.1264, 0.2288], ["Ge", 0.6236, 0.8736, 0.2288], ["Si", 0.8764, 0.6264, 0.2288], ["Si", 0.9986, 0.2486, 0.1822], ["Ge", 0.2514, 0.0014, 0.1822], ["Si", 0.9986, 0.7486, 0.1822], ["Ge", 0.2514, 0.5014, 0.1822], ["Si", 0.4986, 0.2486, 0.1822], ["Ge", 0.7514, 0.0014, 0.1822], ["Si", 0.4986, 0.7486, 0.1822], ["Ge", 0.7514, 0.5014, 0.1822], ["Si", 0.1236, 0.1264, 0.1367], ["Si", 0.3764, 0.3736, 0.1367], ["Si", 0.1236, 0.6264, 0.1367], ["Si", 0.3764, 0.8736, 0.1367], ["Si", 0.6236, 0.1264, 0.1367], ["Si", 0.8764, 0.3736, 0.1367], ["Si", 0.6236, 0.6264, 0.1367], ["Si", 0.8764, 0.8736, 0.1367], ["Si", 0.9951, 0.0048, 0.0898], ["Si", 0.243, 0.2585, 0.0935], ["Si", 0.9957, 0.5043, 0.0905], ["Si", 0.2489, 0.7535, 0.0884], ["Si", 0.5007, 0.001, 0.0904], ["Si", 0.7498, 0.2495, 0.0929], ["Si", 0.4898, 0.5132, 0.0932], ["Si", 0.7571, 0.7426, 0.0914], ["Ge", 0.1101, 0.3703, 0.043], ["Si", 0.3771, 0.1438, 0.0509], ["Ge", 0.1207, 0.8803, 0.0414], ["Si", 0.3793, 0.6393, 0.0404], ["Ge", 0.6155, 0.3791, 0.0542], ["Si", 0.8768, 0.1397, 0.0435], ["Ge", 0.634, 0.8712, 0.0456], ["Si", 0.8964, 0.6423, 0.0418], ["Si", 0.995, 0.244, 0.9859], ["Ge", 0.226, 0.0563, 0.0055], ["Si", 0.0186, 0.8166, 0.9745], ["Ge", 0.2666, 0.4811, 0.0012], ["Si", 0.4802, 0.282, 0.0061], ["Ge", 0.7772, 0.9877, 0.999], ["Si", 0.5342, 0.7403, 0.9955], ["Ge", 0.7425, 0.5075, 0.01], ["O", 0.5256, 0.05, 0.5909], ["O", 0.1093, 0.4211, 0.7523], ["Zr", 0.5178, 0.2538, 0.8398], ["Zr", 0.1716, 0.3203, 0.8035], ["O", 0.5492, 0.2962, 0.71], ["O", 0.9909, 0.7447, 0.5621], ["Zr", 0.9022, 0.8955, 0.5486], ["O", 0.0329, 0.9599, 0.7537], ["O", 0.7489, 0.8532, 0.8985], ["O", 0.6216, 0.6177, 0.9827], ["O", 0.3881, 0.3799, 0.9826], ["O", 0.3614, 0.6932, 0.7106], ["Zr", 0.7157, 0.6723, 0.6732], ["Zr", 0.0363, 0.5316, 0.9156], ["O", 0.4808, 0.7698, 0.5662], ["O", 0.1889, 0.1536, 0.7774], ["O", 0.5244, 0.0524, 0.6773], ["O", 0.2437, 0.7334, 0.5124], ["Zr", 0.4029, 0.3766, 0.5652], ["O", 0.3026, 0.5462, 0.8155], ["Zr", 0.6027, 0.5188, 0.9212], ["O", 0.684, 0.6171, 0.8786], ["O", 0.1996, 0.705, 0.6003], ["O", 0.5646, 0.2314, 0.9671], ["Zr", 0.5903, 0.9367, 0.9035], ["O", 0.5366, 0.9202, 0.7501], ["Zr", 0.1167, 0.3869, 0.6179], ["O", 0.4947, 0.5166, 0.5143], ["O", 0.276, 0.2255, 0.5803], ["O", 0.0356, 0.2428, 0.585], ["Zr", 0.8215, 0.1903, 0.7996], ["O", 0.6946, 0.6246, 0.6107], ["Zr", 0.1813, 0.0621, 0.7192], ["Zr", 0.2961, 0.4859, 0.88], ["O", 0.8116, 0.0121, 0.6671], ["O", 0.347, 0.9146, 0.6387], ["O", 0.7718, 0.1916, 0.5028], ["O", 0.8266, 0.2745, 0.7341], ["Zr", 0.1288, 0.6022, 0.5422], ["O", 0.8812, 0.3784, 0.4676], ["O", 0.1319, 0.6757, 0.764], ["Zr", 0.6608, 0.9775, 0.6306], ["O", 0.7292, 0.0523, 0.7611], ["O", 0.893, 0.1858, 0.945], ["O", 0.0867, 0.7965, 0.6789], ["O", 0.9778, 0.6949, 0.9428], ["Zr", 0.5683, 0.1197, 0.7389], ["Zr", 0.3762, 0.1176, 0.6238], ["O", 0.646, 0.2579, 0.7904], ["O", 0.7422, 0.422, 0.9563], ["O", 0.0097, 0.3621, 0.946], ["O", 0.4057, 0.9569, 0.8786], ["O", 0.3799, 0.754, 0.8009], ["O", 0.2295, 0.9179, 0.829], ["O", 0.57, 0.5458, 0.703], ["O", 0.0226, 0.5236, 0.5932], ["O", 0.5954, 0.3587, 0.8874], ["Zr", 0.992, 0.2409, 0.888], ["O", 0.3095, 0.9457, 0.7377], ["O", 0.2568, 0.4547, 0.656], ["O", 0.4356, 0.5633, 0.9051], ["O", 0.3143, 0.0363, 0.9561], ["Zr", 0.9389, 0.8955, 0.6973], ["O", 0.3532, 0.4706, 0.7331], ["O", 0.1868, 0.1998, 0.4921], ["O", 0.987, 0.0151, 0.5876], ["O", 0.8625, 0.867, 0.4757], ["Zr", 0.2019, 0.5752, 0.7158], ["Zr", 0.9427, 0.4145, 0.7178], ["O", 0.0123, 0.0111, 0.5044], ["O", 0.7041, 0.699, 0.5057], ["O", 0.2759, 0.1585, 0.6769], ["Zr", 0.7049, 0.2238, 0.926], ["O", 0.6937, 0.0401, 0.9504], ["O", 0.8984, 0.9026, 0.9727], ["O", 0.4546, 0.1197, 0.7927], ["O", 0.8789, 0.0334, 0.8287], ["O", 0.5164, 0.8148, 0.9495], ["O", 0.3408, 0.3193, 0.8439], ["O", 0.5517, 0.0403, 0.4971], ["O", 0.1216, 0.869, 0.9387], ["O", 0.3559, 0.3686, 0.4761], ["O", 0.7965, 0.5076, 0.6955], ["O", 0.2109, 0.51, 0.9453], ["O", 0.1644, 0.6254, 0.8765], ["Zr", 0.315, 0.8303, 0.5783], ["O", 0.2279, 0.4573, 0.5606], ["Zr", 0.1308, 0.121, 0.5472], ["O", 0.047, 0.5461, 0.4892], ["O", 0.2514, 0.9923, 0.5623], ["Zr", 0.5904, 0.6362, 0.5578], ["Zr", 0.4148, 0.9357, 0.8091], ["O", 0.5894, 0.9016, 0.834], ["Zr", 0.9203, 0.1461, 0.6318], ["O", 0.818, 0.2576, 0.8665], ["Zr", 0.7039, 0.867, 0.781], ["Zr", 0.8886, 0.7628, 0.8797], ["Zr", 0.2337, 0.9741, 0.9043], ["Zr", 0.0251, 0.689, 0.631], ["O", 0.5964, 0.1264, 0.8786], ["O", 0.8665, 0.7673, 0.6465], ["O", 0.7373, 0.9202, 0.5717], ["O", 0.6215, 0.6933, 0.7756], ["Zr", 0.6715, 0.4074, 0.739], ["O", 0.4722, 0.5142, 0.6039], ["O", 0.1135, 0.0997, 0.8773], ["O", 0.7504, 0.1498, 0.603], ["O", 0.0331, 0.8325, 0.846], ["O", 0.8277, 0.4678, 0.7794], ["O", 0.8169, 0.7539, 0.8165], ["O", 0.5375, 0.2818, 0.5396], ["Zr", 0.0542, 0.0039, 0.8175], ["Zr", 0.451, 0.6004, 0.7696], ["O", 0.0464, 0.5474, 0.6788], ["O", 0.1111, 0.1509, 0.9771], ["Zr", 0.4394, 0.4389, 0.6679], ["O", 0.9888, 0.3096, 0.6637], ["O", 0.7965, 0.8021, 0.7255], ["Zr", 0.4285, 0.8607, 0.6954], ["O", 0.5767, 0.4773, 0.7947], ["O", 0.9128, 0.5772, 0.8692], ["O", 0.377, 0.886, 0.4713], ["O", 0.4504, 0.2923, 0.6272], ["O", 0.0359, 0.0557, 0.6758], ["Zr", 0.6376, 0.1391, 0.5439], ["O", 0.5955, 0.8169, 0.6635], ["Zr", 0.197, 0.7239, 0.8206], ["O", 0.0028, 0.2369, 0.8137], ["O", 0.1126, 0.3838, 0.8678], ["Zr", 0.7381, 0.5879, 0.8165]]}, "definitions": "The barrier for holes is the channel's valence edge less the insulator's, and that for electrons is the insulator's conduction edge less the channel's. By our own rule, the glass's valence edge passes over one filled level for every 20 anions, which in oxides usually puts it 0.2 to 0.7 eV under the highest, and with nitrogen can put it further. Its conduction edge passes over up to as many empty levels that are spread over fewer than ten atoms.", "notes_on_the_results": {"why_null": "On silicon, melts by this potential put the conduction edges of Al₂O₃, AlN and ZrO₂ 0.9 to 1.7 eV below those from internal photoemission. Si₃Ge wasn't compared, but its faces are mostly silicon, so its barriers are left null too where the cations are mostly Al or mostly Zr."}, "run_times": ["r²SCAN and HSE06 on the channel's crystal in our DFT code (8 atoms): 120 s on 16 vCPUs (Intel Xeon).", "melt, quench and vibrations of the glass with PET-MAD, 6 runs (99 atoms): 888 to 1,535 s each on 4 vCPUs (AMD EPYC, Intel Xeon).", "r²SCAN relaxation of the glass in our DFT code, 6 runs (99 atoms): 70 to 394 s each on 16 vCPUs (AMD EPYC, Intel Xeon).", "levels of the glass in our DFT code, once with HSE06 and twice with dielectric-dependent PBE0, 6 runs (99 atoms): 195 to 486 s each on 16 vCPUs (AMD EPYC, Intel Xeon).", "melt and quench of the insulator on the channel with PET-MAD, 10 runs (218 atoms): 544 to 1,538 s each on 16 vCPUs (AMD EPYC, Intel Xeon).", "r²SCAN relaxation of the stack in our DFT code, 10 runs (218 atoms): 156 to 1,355 s each on 16 vCPUs (AMD EPYC, Intel Xeon)."]}